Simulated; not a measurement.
{"material": "amorphous Al₅₇Si₃₃B₁₀ oxide", "family": "silicate glasses and oxynitrides", "design": {"base": "Al", "second": "B", "second_percent": 10, "third": "Si", "third_percent": 33, "fourth": null, "fourth_percent": 0, "nitrogen": 0}, "nominal_atomic_percent": {"Al": 21.39, "B": 3.75, "O": 62.48, "Si": 12.38}, "method": "One cell of this glass, which learned potentials quenched from the melt and DFT then relaxed. One cell's values scatter about the glass's. Springs kept the hot anions from pairing. So fast a quench leaves more disorder than a real glass has, and the composition may really crystallise or unmix. VASP then calculated the cells in r²SCAN+rVV10 at one k-point, without spin. A cell counts as relaxed if no force is over 0.15 eV/Å. A learned potential proposes how the ions follow a strain or a field, and directions in which it slides are pinned. That can leave one cell's modulus a fifth too high. The moduli are Voigt's averages, an upper bound. Neighbours are counted within 1.32 times the cation's usual distance to its three nearest anions, and their means are over the cations. The mean bond length averages each kind of bond's median. The formation energy is from the elements' crystals and molecules, whose runs had their own cutoff and k-meshes, with no correction. The electrons' responses are plain r²SCAN's. The spectrum is of independent electrons on a finer mesh, with the empty bands raised by HSE06's shift. Tauc's line is fitted where α is 30,000 to 200,000 per cm, and no gap is given where it ends well below the cells' lowest transitions. The index is at 633 nm, from ε∞ in a finite field, with that spectrum's dispersion.", "check_against_measurements": {"summary": "Against measurements on dense films and bulk glasses of oxides and oxynitrides, this method's mean error, and its root-mean-square error in a change, were: density 1% low and 5% (45 cases); Young's modulus 18% low and 21% (29 cases); index 1% high and 3% (34 cases); dielectric constant κ 3% low and 37% (76 cases); Tauc gap 13% low and 23% (31 cases, and 1 with no value). Over amorphous materials of all sorts, they were 1% high and 2% for 50 bond lengths, and 1% high and 13% for 53 coordination numbers. No formation energy or thermal conductivity was compared.", "properties": {"density": {"bar": "met", "least_change_taken_as_resolved": "12%"}, "Young's modulus": {"bar": "missed, with an error in a change of 21% (23% among films), against a bar of 11% and 64% for predicting no change", "least_change_taken_as_resolved": "26%"}, "refractive index": {"bar": "missed, with an error in a change of 4.1% among films, against a bar of 3.5% and 19% for predicting no change", "least_change_taken_as_resolved": "7%"}, "dielectric constant κ": {"bar": "missed, with an error in a change of 37% (45% among films), against a bar of 15% and 90% for predicting no change", "least_change_taken_as_resolved": "45%"}, "Tauc gap": {"bar": "missed, with an error in a change of 23%, against a bar of 9% and 39% for predicting no change", "least_change_taken_as_resolved": "26%"}, "mean bond length": {"bar": "missed, with an error in a change of 2.7% among films, against a bar of 2% and 22% for predicting no change", "least_change_taken_as_resolved": "4%"}, "mean coordination number": {"bar": "missed, with an error in a change of 13% (15% among films), against a bar of 10% and 69% for predicting no change", "least_change_taken_as_resolved": "17%"}}}, "atoms_in_the_cell": {"Al": 22, "B": 4, "O": 63, "Si": 12}, "density_g_per_cm3": 2.698, "youngs_modulus_gpa": 116.209, "mean_coordination": 4.316, "mean_bond_length_angstrom": 1.74, "formation_energy_ev_per_atom": -3.023, "static_dielectric_constant": 5.836, "refractive_index": 1.58, "tauc_gap_ev": 6.285, "bulk_modulus_gpa": 77.793, "shear_modulus_gpa": 46.445, "electronic_dielectric_constant": 2.466, "hse06_gap_between_levels_at_gamma_ev": 5.97, "failures": [], "structure_from_the_learned_potential": {"cubic_cell_side_angstrom": 10.704, "positions_angstrom": {"Al": [[5.247, 6.618, 6.328], [4.271, 1.629, 2.467], [7.083, 0.393, 4.183], [2.487, 1.705, 7.965], [9.642, 1.298, 3.399], [6.399, 9.592, 9.794], [4.859, 2.61, 9.931], [3.539, 10.02, 3.861], [7.16, 10.329, 6.818], [8.699, 2.194, 6.251], [8.554, 8.149, 5.683], [4.247, 9.532, 7.909], [5.846, 3.988, 6.526], [2.805, 7.906, 6.158], [2.231, 5.63, 4.645], [6.238, 3.808, 1.132], [8.79, 3.864, 1.845], [4.185, 7.402, 2.816], [6.477, 8.046, 4.231], [8.239, 6.252, 10.59], [1.155, 8.088, 3.791], [10.682, 4.658, 3.313]], "B": [[10.646, 7.438, 5.739], [7.154, 2.193, 7.966], [2.447, 3.584, 2.453], [5.877, 5.193, 3.757]], "O": [[4.078, 6.528, 9.429], [9.79, 2.988, 3.108], [10.596, 2.351, 10.471], [7.703, 4.749, 0.723], [4.583, 9.07, 9.706], [4.514, 8.251, 6.708], [5.921, 4.994, 5.123], [0.766, 4.569, 5.104], [5.635, 6.551, 3.432], [1.804, 4.638, 3.042], [4.932, 8.887, 3.604], [8.271, 0.302, 2.597], [8.827, 5.175, 3.157], [8.754, 7.172, 1.285], [0.476, 0.655, 3.013], [5.065, 2.338, 0.964], [2.461, 9.098, 4.844], [3.4, 2.22, 9.284], [1.271, 7.021, 5.602], [10.396, 8.603, 5.02], [8.415, 1.37, 4.766], [6.699, 6.564, 9.755], [1.18, 6.566, 8.311], [2.4, 8.773, 7.752], [7.971, 1.154, 7.539], [7.405, 3.262, 7.015], [5.96, 4.267, 2.813], [9.534, 5.895, 9.492], [6.782, 7.368, 5.865], [1.037, 0.129, 0.433], [10.613, 8.684, 8.912], [2.658, 6.936, 3.456], [4.282, 7.581, 1.14], [9.529, 0.171, 9.514], [5.523, 5.336, 7.67], [5.329, 4.341, 10.246], [10.687, 6.69, 3.234], [6.591, 0.04, 0.39], [10.331, 2.418, 6.02], [3.912, 0.889, 4.52], [1.375, 9.018, 2.343], [1.168, 4.58, 9.872], [6.267, 2.226, 8.917], [7.963, 8.827, 9.676], [2.17, 8.124, 10.246], [2.042, 2.934, 6.822], [1.988, 3.094, 1.243], [7.369, 9.57, 5.051], [3.707, 0.459, 7.141], [10.604, 4.382, 7.611], [6.01, 10.049, 8.098], [5.939, 0.902, 2.867], [7.59, 2.47, 1.403], [3.564, 6.193, 5.766], [3.495, 3.047, 3.07], [3.078, 0.209, 2.293], [8.639, 9.367, 7.239], [4.669, 2.787, 6.344], [6.08, 0.708, 5.757], [9.61, 6.862, 6.337], [8.185, 7.684, 3.785], [10.42, 4.467, 1.322], [1.137, 0.827, 8.576]], "Si": [[0.183, 5.387, 8.838], [3.744, 7.803, 10.385], [4.548, 1.258, 5.947], [1.408, 10.563, 1.976], [1.376, 8.069, 8.832], [5.459, 5.693, 9.318], [0.256, 0.858, 9.903], [9.191, 9.423, 8.836], [0.719, 3.622, 0.365], [0.644, 3.583, 6.421], [9.088, 6.768, 2.782], [7.098, 0.92, 1.605]]}}, "structure_relaxed_by_dft": {"cubic_cell_side_angstrom": 10.685, "positions_angstrom": {"Al": [[5.241, 6.603, 6.308], [4.276, 1.632, 2.471], [7.073, 0.394, 4.176], [2.473, 1.684, 7.946], [9.633, 1.302, 3.412], [6.375, 9.562, 9.775], [4.829, 2.596, 9.919], [3.527, 10.015, 3.855], [7.145, 10.308, 6.806], [8.695, 2.177, 6.26], [8.533, 8.139, 5.679], [4.234, 9.511, 7.886], [5.856, 3.988, 6.523], [2.805, 7.891, 6.138], [2.216, 5.623, 4.634], [6.232, 3.799, 1.114], [8.773, 3.854, 1.835], [4.181, 7.394, 2.81], [6.466, 8.042, 4.223], [8.216, 6.247, 10.559], [1.155, 8.079, 3.782], [10.653, 4.652, 3.309]], "B": [[10.627, 7.433, 5.734], [7.134, 2.178, 7.973], [2.454, 3.588, 2.456], [5.876, 5.183, 3.749]], "O": [[4.045, 6.51, 9.405], [9.769, 2.991, 3.113], [10.585, 2.347, 10.451], [7.699, 4.733, 0.697], [4.562, 9.052, 9.684], [4.513, 8.239, 6.675], [5.919, 4.978, 5.114], [0.752, 4.567, 5.107], [5.624, 6.547, 3.438], [1.799, 4.634, 3.052], [4.921, 8.884, 3.599], [8.272, 0.302, 2.599], [8.802, 5.176, 3.138], [8.736, 7.171, 1.267], [0.491, 0.679, 3.0], [5.056, 2.335, 0.968], [2.449, 9.094, 4.836], [3.369, 2.177, 9.286], [1.272, 7.014, 5.583], [10.369, 8.598, 5.008], [8.401, 1.368, 4.768], [6.665, 6.559, 9.751], [1.176, 6.551, 8.277], [2.406, 8.753, 7.738], [7.957, 1.137, 7.542], [7.399, 3.248, 7.016], [5.968, 4.271, 2.79], [9.516, 5.896, 9.47], [6.778, 7.349, 5.854], [1.056, 0.126, 0.413], [10.593, 8.674, 8.882], [2.656, 6.933, 3.451], [4.281, 7.56, 1.134], [9.498, 0.162, 9.525], [5.515, 5.333, 7.656], [5.305, 4.327, 10.221], [10.669, 6.68, 3.228], [6.578, 0.021, 0.393], [10.33, 2.383, 6.012], [3.907, 0.905, 4.504], [1.364, 9.01, 2.337], [1.173, 4.582, 9.851], [6.242, 2.211, 8.92], [7.938, 8.792, 9.655], [2.146, 8.105, 10.236], [2.053, 2.932, 6.814], [1.999, 3.099, 1.242], [7.356, 9.55, 5.046], [3.695, 0.456, 7.123], [10.573, 4.352, 7.604], [5.994, 10.022, 8.081], [5.938, 0.902, 2.861], [7.584, 2.461, 1.388], [3.556, 6.17, 5.755], [3.507, 3.056, 3.076], [3.079, 0.214, 2.283], [8.621, 9.348, 7.223], [4.675, 2.787, 6.352], [6.068, 0.702, 5.748], [9.593, 6.852, 6.332], [8.17, 7.678, 3.774], [10.408, 4.459, 1.324], [1.109, 0.816, 8.534]], "Si": [[0.18, 5.377, 8.814], [3.724, 7.787, 10.366], [4.541, 1.264, 5.938], [1.414, 10.554, 1.961], [1.37, 8.054, 8.81], [5.432, 5.683, 9.298], [0.252, 0.852, 9.878], [9.166, 9.401, 8.823], [0.728, 3.618, 0.363], [0.647, 3.565, 6.411], [9.07, 6.767, 2.766], [7.097, 0.91, 1.599]]}}, "run_times": ["melt and quench on the learned potential PET-MAD-S 1.6 (with VASP's single points, to correct its pressure), 6 runs (96 to 104 atoms): 8,415 to 8,962 s each on 4 vCPUs (AMD EPYC).", "r²SCAN+rVV10 relaxation in VASP, 6 runs (96 to 104 atoms): 283 to 625 s each on 16 vCPUs (AMD EPYC, Intel Xeon).", "r²SCAN response to a field in VASP, 4 runs (96 to 101 atoms): 883 to 2,445 s each on 16 vCPUs (AMD EPYC).", "r²SCAN response to a field in VASP (again, by damped steps, as the Born charges had missed their sum rule) (101 atoms): 1,943 s on 16 vCPUs (AMD EPYC).", "r²SCAN+rVV10 force constants in VASP, 4 runs (96 to 101 atoms): 429 to 673 s each on 16 vCPUs (AMD EPYC, Intel Xeon).", "r²SCAN+rVV10 elastic constants in VASP, 6 runs (96 to 104 atoms): 605 to 967 s each on 16 vCPUs (AMD EPYC, Intel Xeon).", "HSE06 levels in VASP, 4 runs (96 to 101 atoms): 118 to 162 s each on 16 vCPUs (AMD EPYC, Intel Xeon).", "r²SCAN optical spectrum in VASP, 4 runs (96 to 101 atoms): 398 to 570 s each on 16 vCPUs (AMD EPYC, Intel Xeon)."]}